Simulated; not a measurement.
{"formula": "BaCo2In3", "space_group": "Cmcm", "property": "relaxed structure and formation energy", "method": {"name": "r²SCAN", "program": "dft", "known_error": "On magnetic metals in our tests, it missed measured formation enthalpies by 0.08 eV per atom and volumes by 2% on average. Its competing phases and elements may have used any of our builds. Put on one zero, their energies agreed within 0.13 meV per atom in nine of ten, but about one magnetic run in fifty ended in another state."}, "notes": ["The hull is built from a list of measured and predicted phases of these elements, in the same method. Most of those were relaxed by a learned potential and then loosely by DFT, which in a few left the potential's cell as it was.", "In our tests the cohesive energies of 22 transition metals missed by 0.4 eV per atom on average, and a compound carries its elements' errors in proportion.", "The states at the Fermi level are averaged over about 0.1 eV.", "A label such as In1 counts that element's sites, in the structure's order.", "Our list of phases has no other structure of this formula, so none was compared.", "r²SCAN puts the magnetic metals Cr, Fe and Co too low in energy beside many of their compounds, so one that has been made can seem unstable, most of all where that element is among its competing phases. In our tests, the formation energies of CoSb, Co₂P, Zr₂Co, HfCo₂, FeGe, FeSi and Cr₃Si lay about 0.1 to 0.2 eV per atom above measured ones, but those of Pt's alloys with Cr or Fe (CrPt₃, FePt, FePt₃ and Fe₃Pt) lay about as far below.", "r²SCAN can give a metal moments that are too large, or that the real one lacks, and can choose the wrong order."], "structure": {"cell": {"a": 11.282, "b": 8.944, "c": 5.42}, "sites": [["Ba", "4c", 0, 0.1511, 0.25], ["Co", "8e", 0.2941, 0, 0], ["In", "4c", 0, 0.5599, 0.25], ["In", "8g", 0.1964, 0.7781, 0.25]], "relaxed_in": "r²SCAN", "before_relaxation": {"source": "a guess, made by putting other elements into a known structure and scaling its cell", "space_group": "Cmcm", "cell": {"a": 10.739, "b": 8.479, "c": 5.809}, "sites": [["Ba", "4c", 0, 0.1446, 0.25], ["Co", "8e", 0.2949, 0, 0], ["In", "4c", 0, 0.54, 0.25], ["In", "8g", 0.1939, 0.7761, 0.25]]}}, "values": {"formation_energy_eV_per_atom": -0.144, "energy_above_hull_meV_per_atom": 233, "cohesive_energy_eV_per_atom": 3.26, "band_gap_eV": 0.0, "states_at_fermi_level_per_eV_per_atom": 0.57, "unenhanced_sommerfeld_coefficient_mJ_per_K2_per_mol_of_atoms": 1.34, "density_g_per_cm3": 7.28, "volume_Å3_per_atom": 22.79, "magnetic_order": "antiferromagnetic", "kind_of_order_is_decided_in_this_method": true, "net_moment_μB_per_formula_unit": 0.0, "dimensions_of_bonding": 3, "is_polar": false, "nearest_neighbours_Å": {"Co–In": 2.64, "Ba–In": 3.56}, "neighbours": {"Ba": "11 In at 3.56 to 4.00 Å, 2 Ba at 3.83 Å and 4 Co at 3.83 Å", "Co": "6 In (2 at 2.64, 2 at 2.74 and 2 at 2.83 Å), 2 Co at 2.71 Å and 2 Ba at 3.83 Å", "In1": "4 Co at 2.74 Å, 4 In (2 at 2.91 and 2 at 2.95 Å) and 3 Ba (1 at 3.66 and 2 at 3.74 Å)", "In2": "4 Co (2 at 2.64 and 2 at 2.83 Å), 3 In (1 at 2.95 and 2 at 3.01 Å) and 4 Ba (2 at 3.56, 1 at 3.61 and 1 at 4.00 Å)"}, "lowest_mixture_of_other_formulas": [{"formula": "BaIn4", "space_group": "I4/mmm", "share_of_atoms": 0.417, "formation_energy_eV_per_atom": -0.513, "structure_is_from": "the Materials Project"}, {"formula": "Co", "share_of_atoms": 0.333}, {"formula": "BaIn2", "space_group": "Imma", "share_of_atoms": 0.25, "formation_energy_eV_per_atom": -0.655, "structure_is_from": "the Materials Project"}], "energy_above_that_mixture_meV_per_atom": 233}, "notes_on_the_results": {"notes": ["DFT reaches this structure both by itself and after a learned potential has taken the relaxation's first steps. No distortion of lower symmetry was looked for, except any that an order of spins or orbitals brings, so the crystal may be unstable against one.", "The formation energy is relative to bcc Ba, ferromagnetic fcc Co (lower in r²SCAN than its usual form) and tetragonal In."]}, "run_times": {"relaxation_and_ground_state": ["The learned potential PET-OMat, first guess at the structure, which DFT may not use (12 atoms): 7 s on 4 vCPUs (AMD EPYC).", "r²SCAN single point, 7 runs (12 atoms): from 13 s (120 k-points, light settings) to 56 s (120 k-points, spin-polarised, light settings) on 4 vCPUs, summing to 3.9 min.", "r²SCAN single point, 18 runs (spin-polarised): from 9 s (24 atoms, 60 k-points, light settings) to 67 s (24 atoms, 168 k-points) on 16 vCPUs, summing to 8.0 min.", "r²SCAN relaxation, 5 runs (spin-polarised): from 11 s (12 atoms, 54 k-points, 2 steps) to 98 s (24 atoms, 80 k-points, 7 steps) on 16 vCPUs (AMD EPYC), summing to 3.2 min.", "r²SCAN single point with band energies (24 atoms, 168 k-points, bands at 104 k-points, spin-polarised): 96 s on 16 vCPUs (AMD EPYC).", "Together these used 3.7 vCPU-hours."]}}